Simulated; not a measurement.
{"series": "Capture at the (+2/+1) level of Rh on a cation's site, in several hosts", "what_changes": "the host", "about": "These values are gathered from the members' own records, and the series may have further members that aren't given here. A pair of members is compared in the methods that have both. The methods disagree on it if two put it in opposite orders, each by more than any stated margin, and it's otherwise too close to tell if one is within that margin. Signs are counted likewise. A percentage is null where the mean size is within the margin. Agreement between methods doesn't show that they're right.", "quantities": [{"quantity": "the level above the valence band, in eV", "methods_and_checks": ["DFT, in supercells of 120 to 224 sites, with the screened hybrid HSE06, r²SCAN with 1/ε∞ of exact exchange (DD-r²SCAN), the middle-range hybrid HISS and plain r²SCAN. Each has its own band edges and its own curves, along the line between the two charges' minima. A small v is a vacancy. HSE06's levels passed their lab check, missing 55 measured ones, mostly in Si, Ge and GaN, by 0.13 eV on average (10% of the gap), while HISS's and r²SCAN's failed it. HSE06's differences within a host missed by 0.14 eV, nearly their own mean size, its only three in oxides were about 0.4 eV too shallow, and no gate oxide or silicon nitride was checked."], "members": [{"member": "Rh_Ga in zinc-blende GaAs", "note": "Its own record has further notes. It's outside the gap in HSE06, HISS and r²SCAN.", "HSE06": -0.01, "DD-r²SCAN": 0.03, "HISS": -0.02, "r²SCAN": -0.06}, {"member": "Rh_In in zinc-blende InP", "DD-r²SCAN": 0.19, "r²SCAN": 0.07}, {"member": "Rh_Ga in zinc-blende GaP", "note": "It's outside the gap in r²SCAN.", "HSE06": 0.07, "HISS": 0.07, "r²SCAN": -0.01}, {"member": "Rh_Zn in wurtzite ZnO", "HSE06": 0.76, "HISS": 0.93}, {"member": "Rh_In in bixbyite In₂O₃", "note": "It lies on site 1 of In's 2 kinds (6 O at a mean 2.18 Å in the crystal). Its own record has further notes.", "HSE06": 0.46, "DD-r²SCAN": 0.84}, {"member": "Rh_Ga in crystalline InGaZnO₄, with Ga and Zn ordered in rows", "note": "Its own record has further notes. It's outside the gap in r²SCAN.", "HSE06": 0.61, "DD-r²SCAN": 0.99, "HISS": 0.85, "r²SCAN": -0.03}, {"member": "Rh_Ga in wurtzite GaN", "HSE06": 0.87, "HISS": 1.0, "r²SCAN": 0.52}, {"member": "Rh_Ti in tetragonal SrTiO₃", "note": "Its own record has further notes.", "HSE06": 0.51, "HISS": 0.56, "r²SCAN": 0.3}, {"member": "Rh_Ti in rutile TiO₂", "note": "Its own record has further notes.", "HSE06": 0.43, "DD-r²SCAN": 0.51, "HISS": 0.76, "r²SCAN": 0.01}, {"member": "Rh_Ga in β-Ga₂O₃", "note": "It lies on site 2 of Ga's 2 kinds (6 O at a mean 2.00 Å in the crystal). It's outside the gap in r²SCAN.", "HSE06": 0.32, "DD-r²SCAN": 0.82, "HISS": 0.5, "r²SCAN": -0.07}, {"member": "Rh_Zr in monoclinic ZrO₂", "note": "Its own record has further notes. The search for starts, in HSE06 or r²SCAN, met a state well under its own lowest Rh_Zr(+2), at this charge or another, in which the host had rearranged further or another defect had formed. That state wasn't taken as a start.", "HSE06": 0.44, "DD-r²SCAN": 0.84, "HISS": 0.91, "r²SCAN": 0.06}, {"member": "Rh_Hf in monoclinic HfO₂", "note": "Its own record has further notes. It's outside the gap in r²SCAN. The search for starts, in HSE06 or r²SCAN, met a state well under its own lowest Rh_Hf(+2), at this charge or another, in which the host had rearranged further or another defect had formed. That state wasn't taken as a start.", "DD-r²SCAN": 0.81, "HISS": 0.8}, {"member": "Rh_Mg in rock-salt MgO", "DD-r²SCAN": 1.55}, {"member": "Rh_Al in α-Al₂O₃", "DD-r²SCAN": 1.08, "HISS": 0.54, "r²SCAN": 0.01}]}, {"quantity": "the mean of the two charges' relaxation energies, in eV", "methods_and_checks": ["DFT, in supercells of 120 to 224 sites, with the screened hybrid HSE06, r²SCAN with 1/ε∞ of exact exchange (DD-r²SCAN), the middle-range hybrid HISS and plain r²SCAN. Each has its own band edges and its own curves, along the line between the two charges' minima. A small v is a vacancy. These missed their lab check: 20 in HSE06, mostly in GaN, were too large by 0.17 eV on average (53% of their mean), as an offset and not a factor, though changes within a host were good to 28%."], "members": [{"member": "Rh_Ga in zinc-blende GaAs", "note": "Its own record has further notes."}, {"member": "Rh_In in zinc-blende InP", "HSE06": 0.19, "HISS": 0.22}, {"member": "Rh_Ga in zinc-blende GaP", "HSE06": 0.19, "HISS": 0.22}, {"member": "Rh_Zn in wurtzite ZnO", "note": "r²SCAN's rests on an extended curve.", "HSE06": 0.99, "HISS": 1.14, "r²SCAN": 0.75}, {"member": "Rh_In in bixbyite In₂O₃", "note": "It lies on site 1 of In's 2 kinds (6 O at a mean 2.18 Å in the crystal). Its own record has further notes.", "HSE06": 0.76, "DD-r²SCAN": 0.82, "HISS": 0.91, "r²SCAN": 0.52}, {"member": "Rh_Ga in crystalline InGaZnO₄, with Ga and Zn ordered in rows", "note": "Its own record has further notes.", "HSE06": 1.1, "DD-r²SCAN": 1.19, "HISS": 1.28, "r²SCAN": 0.81}, {"member": "Rh_Ga in wurtzite GaN", "HSE06": 0.61, "DD-r²SCAN": 0.62, "HISS": 0.69, "r²SCAN": 0.52}, {"member": "Rh_Ti in tetragonal SrTiO₃", "note": "Its own record has further notes. r²SCAN's rests on an extended curve.", "HISS": 0.86, "r²SCAN": 0.65}, {"member": "Rh_Ti in rutile TiO₂", "note": "Its own record has further notes. HSE06's, DD-r²SCAN's, HISS's and r²SCAN's rest on an extended curve.", "HSE06": 0.91, "DD-r²SCAN": 0.87}, {"member": "Rh_Ga in β-Ga₂O₃", "note": "It lies on site 2 of Ga's 2 kinds (6 O at a mean 2.00 Å in the crystal).", "HSE06": 0.7, "DD-r²SCAN": 0.76, "HISS": 0.81}, {"member": "Rh_Zr in monoclinic ZrO₂", "note": "Its own record has further notes. HSE06's and r²SCAN's rest on an extended curve.", "HSE06": 1.06, "DD-r²SCAN": 1.07, "HISS": 1.2}, {"member": "Rh_Hf in monoclinic HfO₂", "note": "Its own record has further notes. HSE06's, DD-r²SCAN's and r²SCAN's rest on an extended curve.", "HSE06": 1.05, "DD-r²SCAN": 1.17, "HISS": 1.28, "r²SCAN": 0.5}, {"member": "Rh_Mg in rock-salt MgO", "note": "r²SCAN's rests on an extended curve.", "HISS": 1.13, "r²SCAN": 0.95}, {"member": "Rh_Al in α-Al₂O₃", "note": "r²SCAN's rests on an extended curve.", "HSE06": 0.91, "HISS": 1.04, "r²SCAN": 0.76}]}, {"quantity": "the classical barrier to capturing an electron, in eV, where the level is in the gap and the curves give one under 2.5", "methods_and_checks": ["DFT, in supercells of 120 to 224 sites, with the screened hybrid HSE06, r²SCAN with 1/ε∞ of exact exchange (DD-r²SCAN), the middle-range hybrid HISS and plain r²SCAN. Each has its own band edges and its own curves, along the line between the two charges' minima. A small v is a vacancy. These missed their lab check: half of 16 in HSE06 were 0.12 to 2.3 eV where the measured activation energy is under 0.09, so a high one doesn't show that the real capture is slow."], "members": [{"member": "Rh_Ga in zinc-blende GaAs", "note": "Its own record has further notes. DD-r²SCAN's rests on an extended curve."}, {"member": "Rh_In in zinc-blende InP", "note": "HSE06's, DD-r²SCAN's, HISS's and r²SCAN's rest on an extended curve."}, {"member": "Rh_Ga in zinc-blende GaP", "note": "HSE06's is over 2.5."}, {"member": "Rh_Zn in wurtzite ZnO", "note": "DD-r²SCAN's and r²SCAN's rest on an extended curve.", "r²SCAN": 0.03}, {"member": "Rh_In in bixbyite In₂O₃", "note": "It lies on site 1 of In's 2 kinds (6 O at a mean 2.18 Å in the crystal). Its own record has further notes. HSE06's, HISS's and r²SCAN's rest on an extended curve."}, {"member": "Rh_Ga in crystalline InGaZnO₄, with Ga and Zn ordered in rows", "note": "Its own record has further notes. HSE06's, DD-r²SCAN's and HISS's rest on an extended curve."}, {"member": "Rh_Ga in wurtzite GaN", "note": "HSE06's, DD-r²SCAN's, HISS's and r²SCAN's rest on an extended curve."}, {"member": "Rh_Ti in tetragonal SrTiO₃", "note": "Its own record has further notes. HSE06's, DD-r²SCAN's, HISS's and r²SCAN's rest on an extended curve."}, {"member": "Rh_Ti in rutile TiO₂", "note": "Its own record has further notes. HSE06's and DD-r²SCAN's rest on an extended curve."}, {"member": "Rh_Ga in β-Ga₂O₃", "note": "It lies on site 2 of Ga's 2 kinds (6 O at a mean 2.00 Å in the crystal). HSE06's is over 2.5."}, {"member": "Rh_Zr in monoclinic ZrO₂", "note": "Its own record has further notes. HSE06's is over 2.5."}, {"member": "Rh_Hf in monoclinic HfO₂", "note": "Its own record has further notes. HSE06's is over 2.5."}, {"member": "Rh_Mg in rock-salt MgO", "note": "HSE06's is over 2.5."}, {"member": "Rh_Al in α-Al₂O₃", "note": "HSE06's is over 2.5."}]}, {"quantity": "the classical barrier to capturing a hole, in eV, where the level is in the gap and the curves give one under 2.5", "methods_and_checks": ["DFT, in supercells of 120 to 224 sites, with the screened hybrid HSE06, r²SCAN with 1/ε∞ of exact exchange (DD-r²SCAN), the middle-range hybrid HISS and plain r²SCAN. Each has its own band edges and its own curves, along the line between the two charges' minima. A small v is a vacancy. These missed their lab check: half of 16 in HSE06 were 0.12 to 2.3 eV where the measured activation energy is under 0.09, so a high one doesn't show that the real capture is slow."], "members": [{"member": "Rh_Ga in zinc-blende GaAs", "note": "Its own record has further notes.", "DD-r²SCAN": 0.02}, {"member": "Rh_In in zinc-blende InP", "HSE06": 0.0, "DD-r²SCAN": 0.0, "HISS": 0.01, "r²SCAN": 0.01}, {"member": "Rh_Ga in zinc-blende GaP", "HSE06": 0.02, "DD-r²SCAN": 0.0, "HISS": 0.03}, {"member": "Rh_Zn in wurtzite ZnO", "note": "DD-r²SCAN's rests on an extended curve.", "HSE06": 0.01, "DD-r²SCAN": 0.0, "HISS": 0.01}, {"member": "Rh_In in bixbyite In₂O₃", "note": "It lies on site 1 of In's 2 kinds (6 O at a mean 2.18 Å in the crystal). Its own record has further notes. HSE06's, DD-r²SCAN's and HISS's rest on an extended curve.", "HSE06": 0.02, "DD-r²SCAN": 0.0, "HISS": 0.02, "r²SCAN": 0.07}, {"member": "Rh_Ga in crystalline InGaZnO₄, with Ga and Zn ordered in rows", "note": "Its own record has further notes.", "HSE06": 0.05, "DD-r²SCAN": 0.0, "HISS": 0.03}, {"member": "Rh_Ga in wurtzite GaN", "HSE06": 0.04, "DD-r²SCAN": 0.09, "HISS": 0.05, "r²SCAN": 0.0}, {"member": "Rh_Ti in tetragonal SrTiO₃", "note": "Its own record has further notes.", "HSE06": 0.02, "DD-r²SCAN": 0.0, "HISS": 0.02, "r²SCAN": 0.05}, {"member": "Rh_Ti in rutile TiO₂", "note": "Its own record has further notes. HSE06's, DD-r²SCAN's, HISS's and r²SCAN's rest on an extended curve.", "DD-r²SCAN": 0.05}, {"member": "Rh_Ga in β-Ga₂O₃", "note": "It lies on site 2 of Ga's 2 kinds (6 O at a mean 2.00 Å in the crystal).", "HSE06": 0.05, "DD-r²SCAN": 0.0, "HISS": 0.03}, {"member": "Rh_Zr in monoclinic ZrO₂", "note": "Its own record has further notes. DD-r²SCAN's rests on an extended curve.", "HSE06": 0.09, "DD-r²SCAN": 0.02, "HISS": 0.03}, {"member": "Rh_Hf in monoclinic HfO₂", "note": "Its own record has further notes. DD-r²SCAN's rests on an extended curve.", "DD-r²SCAN": 0.02, "HISS": 0.04}, {"member": "Rh_Mg in rock-salt MgO", "note": "DD-r²SCAN's, HISS's and r²SCAN's rest on an extended curve.", "HSE06": 0.03, "DD-r²SCAN": 0.04, "HISS": 0.0}, {"member": "Rh_Al in α-Al₂O₃", "note": "DD-r²SCAN's rests on an extended curve.", "HSE06": 0.08, "DD-r²SCAN": 0.0, "HISS": 0.06}]}]}